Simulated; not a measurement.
{"formula": "PbSnTe2", "space_group": "P4/mmm", "property": "barrier to an ion's migration", "of": {"ion": "Sn", "charge": 2, "mechanism": "vacancy", "path": "the easiest"}, "method": {"name": "r²SCAN+rVV10 in a supercell, on paths from nudged elastic bands in the learned potential PET-MAD", "program": "The DFT code, with UPET 0.3.1 and ASE 3.30 for the paths", "known_error": "For doubly charged ions in crystals without moments we have compared only four barriers with measurements, which plain r²SCAN missed by 0.1 to 0.3 eV, three of them too low."}, "notes": ["The barrier is the least energy, above the lowest form of one isolated vacancy, at which the hops that were found join into an endless path. The energy to make the vacancy, its binding to other defects, and zero-point motion are left out.", "The potential's own figures and the size corrections come from structures that the learned potential PET-MAD relaxed and DFT didn't. The potential was trained on r²SCAN, and has no notion of charge.", "Each energy has its own size correction, for the strain between the defect and its periodic copies, which the potential finds in a cell of 320 atoms. By a sum over point charges, the charge's interaction with its copies makes the barrier too high by about 0.5 eV divided by the static permittivity, which wasn't calculated.", "The search follows a limited number of forms and hops, and can miss a lower path.", "Fixed settings of the search for hops, unless a run says otherwise: BFGS relaxes the defect's forms to 0.015 eV/Å or for 150 steps, whichever comes first. Each hop is first relaxed halfway along, in up to 5 of the roomiest ways past the atoms in between. Only hops that may bear on a barrier, and a few more, get a band, by one of those ways. Another way gets one only if its middle lies below that band's top, so a lower way can be missed. A band starts with 5 to 9 images between its ends, and has springs of 1 eV/Å² and the improved tangent. FIRE moves it to 0.3 eV/Å or for 25 steps, and then, with its top image climbing and looser limits for the others, to 0.04 eV/Å or for 80 steps. A band that passes a resting place is split there. A top image that hasn't settled is then moved on its own, by BFGS. A hop is given up if its ends relax to other places, if over 0.12 eV/Å is left on its top image, or if an atom jumps over 2.2 Å between images. In a larger cell BFGS relaxes each form and saddle to 0.01 eV/Å or for 110 steps, with a saddle kept from moving along its band. Any band still running 120 minutes into the search is stopped, and so is any relaxation at 180 minutes.", "Fixed settings of DFT's correction of a hop: it takes up to 10 quasi-Newton steps, which start from the potential's force constants and move no atom over 0.2 Å. They end once the next is predicted to change the energy by under 0.02 eV, or 0.06 after the last that is allowed, and that change is added. A saddle whose first forces reach 0.15 eV/Å (rms) is also tested by a step off it, if any step is left.", "The values leave out spin–orbit coupling.", "The remaining notes are on the crystal's structure and ground state.", "Without spin–orbit coupling, the gap in r²SCAN+rVV10 of a compound of Pb, Bi or Po can be far wider than the real one, as it is in PbTe and Bi₂Te₃.", "With spin–orbit coupling a gap in r²SCAN+rVV10 is usually too narrow, so it needn't be nearer the real one than the gap without."], "caution": "Some of these results are doubtful; see the notes after them.", "structure": {"cell": {"a": 4.537, "c": 6.414}, "sites": [["Pb", "1a", 0, 0, 0], ["Sn", "1d", 0.5, 0.5, 0.5], ["Te", "1b", 0, 0, 0.5], ["Te", "1c", 0.5, 0.5, 0]], "relaxed_in": "r²SCAN+rVV10", "starting_structure": "an ordered model of a disordered alloy, made by putting other elements into a structure from the Materials Project or the Crystallography Open Database and relaxing it with the learned potential PET-OMat"}, "values": {"barrier_eV": 1.37, "path_crosses_the_crystal": "in the ab plane", "hops_calculated_in_DFT": [{"between": "two Sn sites", "length_Å": 4.54, "direction": "along a", "saddle_above_the_lowest_form_eV": 1.37}], "neighbours_of_the_moving_ion": {"at_the_limiting_saddle": "4 Te at 2.94 to 3.17 Å and 2 Pb at 3.46 Å", "nearest_other_atom_there": "Pb at 4.73 Å", "nearest_Te_there_had_they_not_moved": "2.46 to 3.22 Å", "nearest_Te_when_it_is_on_its_lattice_site": "6 at 3.21 Å"}, "size_correction_in_the_barrier_eV": -0.03, "by_the_learned_potential_alone": {"barrier_eV": 1.27, "energies_along_the_limiting_hop_without_size_correction_eV": [0.0, 0.08, 0.32, 1.05, 1.3, 1.29, 1.3, 0.97, 0.32, 0.09, 0.0], "limiting_hop_bows_by_Å": 0.9}}, "ground_state": {"method": "r²SCAN+rVV10", "program": "dft", "energy_above_hull_meV_per_atom": 8, "magnetic_order": "none"}, "notes_on_the_results": {"notes": ["The supercell has 64 atoms and repeats every 12.8 Å, with the crystal's lattice held. The vacancy is made by removing Sn²⁺, against a uniform background charge, so no polaron goes with it. The crystal's gap is too narrow to tell whether the vacancy keeps that charge, or passes some of it to the bands.", "In PET-MAD the perfect supercell is slightly unstable: relaxed from small random shifts, its atoms end up to 0.08 Å from their sites, and its energy falls by 0.5 meV per atom, or 0.03 eV in all. The hops are those of the distorted supercell, with one of each kind standing for the rest.", "On the potential's vacancy and saddle, r²SCAN+rVV10 found forces of 0.10 eV/Å (rms). Relaxing them in r²SCAN+rVV10 moved atoms by up to 0.43 Å. That took 3 steps for the vacancy and 3 steps for the saddle.", "Of 5 candidate hops, the potential has a finished band for 1. Those with no finished band include one of 6.41 Å along c, whose roughly relaxed middle lies at 2.07 eV.", "No barrier is given for all three directions, since the search in the learned potential failed to reach the saddle of a hop that may decide the barrier, and a second search, in PET-OMat, gave no sound path either.", "To the potential this lattice is squeezed, with a mean pressure of 1.0 GPa, which can shift its own values.", "In the supercell the potential has 1.30 eV for the saddle that limits its own easiest path, and on the same structures, with no atom moved, a second potential, PET-OMat, has 1.11 eV."]}, "run_times": {"this_property": ["The learned potential PET-MAD, relaxations and nudged elastic bands for a vacancy's hops, then single points of the smaller cell in PET-OMat (63 atoms, at least 1 path, minima and saddles relaxed again with 319 atoms): 3.4 min on 16 vCPUs (Intel Xeon).", "The learned potential PET-MAD, finite-difference Hessian to precondition DFT's steps, 2 runs (63 atoms): 39 to 40 s each on 4 vCPUs (AMD EPYC).", "r²SCAN+rVV10 single point, 8 runs (63 atoms, 4 k-points, charged cell): 18 to 35 s each on 16 vCPUs (AMD EPYC), summing to 3.4 min.", "Together these used 1.9 vCPU-hours."]}}